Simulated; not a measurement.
{"material": "amorphous SiO₂/largely crystalline HfO₂ with an oxide layer of 75% Sm and 25% Zr", "family": "dipole layers between amorphous silica and largely crystalline hafnia", "design": {"dopant": "Zr", "codopant": "Sm", "share": 75}, "added_cations_1e14_per_cm2": {"Sm": 5.44, "Zr": 1.81}, "method": "Learned potentials made this structure. NEP89 quenched the two films, and PET-MAD relaxed them, and then, with every mass set to 25 u, melted the middle of the stack at 5000 K, held it at 3200 K for 4.5 ps, cooled it to 1400 K in 9 ps and then to 100 K, and relaxed it. r²SCAN in our DFT code at 500 eV (PAW, Γ point, dipole correction) then relaxed it for up to 12 steps, towards 0.12 eV/Å. Atoms tagged 0 stayed where the potentials put them, and those tagged 2 moved as one body. The undoped stacks' and crystalline oxides' values were calculated beforehand in our DFT code, with the same PAW files. A threshold shift is the vacuum step of a blank, which is the same stack with a layer of HfO₂, less this stack's. The learned potential is poor for open 4f shells, so it melted Y in place of Sm, and only the DFT relaxation tells the two apart. There Sm is trivalent, with its 4f electrons held in the core, so their levels are left out of the gap.", "check_against_measurements": "This method missed its check: for six elements, differences between mean shifts were 0.32 V off, where 0.25 was allowed and predicting no change gives 0.44. That supports a large change's direction, and not its size. The other quantities are unchecked. No measured shift was compared for Sm. No measured shift was compared for Zr.", "limits": "There is no silicon channel, gate metal or fixed charge, and the layer was put at the interface by hand. The potentials have no explicit long-range electrostatics. PET-MAD's energies favour large dipoles more than r²SCAN's do, so it probably exaggerates differences between layers. The slab's free faces can set its gap. The melt's height is fixed by an assumed volume for each oxide, which the added thickness mostly repeats.", "note": "This is one small glass. Its step scatters from glass to glass by 0.6 to 1.2 V, depending on the layer, so only the mean of many is a prediction. A state's shares are as our DFT code divides it among the atoms, and another division would give other shares.", "caution": "Some of these results are doubtful; see the notes after them.", "zero_of_the_shifts": "The blank only adds HfO₂ to HfO₂, which should shift nothing, yet its vacuum step lies 0.26 ± 0.05 V from that of the stack with no layer, for an unknown cause. So the zero of these shifts is unsure by about that much, and those from the blank were mostly more negative than the measured ones.", "threshold_shift_of_all_cells_V": {"mean": -0.406, "standard_error": 0.067, "cells": 128, "mean_from_the_stack_with_no_layer": -0.142}, "r2SCAN": {"vacuum_step_hafnia_less_silica_eV": -1.488, "slab_gap_eV": 4.382, "highest_filled_state_shares": {"O": 0.95, "Si": 0.04, "Hf": 0.0, "Sm": 0.01, "Zr": 0.0}, "lowest_empty_state_shares": {"O": 0.4, "Si": 0.0, "Hf": 0.6, "Sm": 0.01, "Zr": 0.0}, "threshold_shift_V": -0.511, "largest_force_left_eV_per_angstrom": 0.089, "dopants": {"Sm": {"effective_coordination_number": 4.95, "oxygen_bond_angstrom": 2.308, "share_of_its_oxygens_on_Si": 0.25, "share_of_its_oxygens_on_Hf": 0.75}, "Zr": {"effective_coordination_number": 4.61, "oxygen_bond_angstrom": 2.022, "share_of_its_oxygens_on_Si": 0.4, "share_of_its_oxygens_on_Hf": 0.6}}, "Si_O_Si_bridges": 43, "oxygens_on_one_Si": 10, "O_O_bonds": 0}, "HSE06_on_that_structure": {"vacuum_step_hafnia_less_silica_eV": -1.583, "slab_gap_eV": 5.469}, "structure_from_the_learned_potentials": {"cell_angstrom": [10.5, 10.5, 29.0], "elements": "O O O O Si O O Si O O O Si O O Si O O Si O O O O O O O O O O Si O Si O Si O O Si O Si O O O O Si O Si O O Si O O Si Si Si O O Si O O O O O Si Si O Si Si O Si Si Si O O O O O O O O O O O Hf Hf O Hf Hf O O O O O O O O O O O O O Hf O Hf O Hf O O O Hf O O O O Hf O O O O O Hf O Hf O Hf Hf Hf Hf Hf Hf Hf Hf O O O Hf Hf O O Hf O O O Hf O Hf O Sm O Sm O O Sm Sm Zr O O O O Sm O O O O O Sm Zr", "tags": "101111010100111100110011010010011000100010010101010101110000000101001001112111112221212111222121222222121211122211112212112111112122122222221112111111111111111111111", "positions_angstrom": [[2.258, 0.122, 11.918], [8.316, 8.392, 5.269], [4.376, 4.922, 12.244], [3.645, 0.316, 15.474], [3.448, 1.253, 11.861], [8.845, 4.653, 12.465], [6.318, 6.711, 5.091], [4.736, 1.143, 14.532], [1.421, 1.264, 5.344], [6.563, 0.647, 10.08], [6.534, 1.057, 5.769], [5.37, 5.598, 5.782], [4.588, 9.417, 10.079], [4.384, 5.171, 9.485], [7.966, 0.007, 10.597], [10.411, 0.718, 15.005], [9.181, 1.003, 5.411], [1.27, 0.757, 8.641], [8.111, 10.25, 12.189], [9.136, 1.008, 10.103], [0.269, 9.429, 5.545], [5.67, 9.144, 5.577], [8.212, 7.064, 12.305], [3.319, 7.468, 8.881], [2.613, 5.385, 7.385], [6.703, 5.214, 10.968], [7.86, 4.992, 7.947], [8.038, 2.604, 7.127], [5.09, 5.512, 10.953], [3.978, 0.631, 5.545], [2.709, 4.539, 6.001], [9.078, 5.984, 10.071], [3.863, 8.032, 10.303], [3.137, 3.019, 6.298], [5.168, 0.045, 7.843], [8.206, 8.943, 8.169], [1.489, 9.879, 9.444], [0.126, 0.5, 5.928], [1.202, 4.577, 5.409], [2.591, 0.856, 7.714], [1.031, 1.964, 9.682], [9.595, 8.329, 7.591], [6.825, 8.054, 5.852], [4.954, 7.136, 11.045], [2.78, 1.459, 6.214], [4.104, 1.345, 10.339], [8.992, 4.563, 5.607], [8.17, 5.725, 11.424], [10.44, 6.802, 5.617], [4.662, 2.771, 14.703], [10.389, 5.257, 6.09], [1.557, 9.479, 11.006], [3.793, 6.082, 8.226], [0.093, 9.142, 11.462], [9.434, 3.548, 9.57], [10.072, 2.29, 10.318], [3.939, 5.173, 5.113], [8.042, 10.459, 7.604], [7.034, 8.044, 7.481], [0.086, 0.824, 7.54], [4.993, 6.322, 7.183], [9.786, 8.22, 5.975], [7.77, 4.099, 6.597], [8.138, 9.078, 9.774], [9.235, 4.966, 8.816], [5.095, 0.307, 9.489], [6.305, 4.276, 5.939], [5.329, 0.082, 6.22], [9.588, 3.359, 13.097], [7.97, 1.132, 6.492], [10.423, 5.112, 7.724], [2.549, 8.197, 11.259], [7.252, 8.692, 18.639], [9.815, 3.677, 20.251], [5.682, 7.094, 23.855], [9.791, 7.101, 20.218], [1.892, 5.297, 17.963], [7.164, 5.977, 18.932], [1.692, 1.746, 17.621], [1.82, 10.466, 19.381], [8.445, 1.843, 22.093], [1.725, 8.84, 23.482], [4.311, 0.091, 22.382], [9.695, 5.323, 18.273], [9.559, 3.593, 22.382], [5.598, 5.182, 19.759], [5.723, 5.337, 21.899], [1.896, 9.209, 16.694], [3.263, 7.016, 15.462], [4.765, 7.083, 20.129], [8.124, 7.089, 23.908], [2.872, 0.09, 23.906], [3.196, 5.341, 22.094], [2.475, 3.556, 15.942], [0.432, 7.092, 23.854], [1.761, 3.462, 19.672], [5.682, 3.59, 23.857], [0.474, 8.839, 21.896], [2.873, 3.59, 23.909], [1.724, 5.34, 23.481], [8.124, 0.09, 23.906], [6.977, 8.839, 23.483], [6.245, 0.943, 15.151], [1.725, 1.838, 23.482], [4.369, 1.892, 17.97], [0.473, 5.341, 21.895], [6.906, 0.193, 20.048], [0.68, 8.841, 19.848], [1.794, 7.257, 19.48], [3.196, 1.842, 22.093], [8.447, 8.84, 22.093], [8.444, 5.341, 22.092], [8.624, 7.17, 18.462], [4.299, 9.038, 18.126], [4.429, 3.505, 20.26], [6.948, 3.569, 19.875], [8.123, 3.592, 23.909], [5.723, 1.832, 21.9], [8.36, 0.088, 18.663], [0.472, 1.832, 21.898], [2.92, 3.564, 17.968], [4.442, 0.166, 20.25], [6.975, 1.839, 23.484], [5.575, 9.01, 19.752], [3.077, 0.08, 17.64], [0.69, 5.346, 19.653], [0.67, 1.734, 19.751], [8.52, 3.531, 18.568], [4.31, 3.592, 22.386], [5.691, 1.848, 19.754], [2.873, 7.09, 23.907], [5.724, 8.838, 21.899], [7.067, 1.844, 18.107], [9.561, 0.091, 22.38], [6.976, 5.34, 23.484], [3.196, 8.84, 22.092], [0.432, 3.592, 23.851], [4.311, 7.092, 22.383], [5.683, 0.092, 23.855], [0.432, 0.091, 23.854], [9.822, 0.031, 20.321], [8.238, 0.649, 14.748], [4.598, 4.827, 17.901], [9.561, 7.091, 22.38], [0.482, 8.283, 14.147], [5.927, 2.93, 16.561], [8.488, 0.127, 16.65], [3.194, 4.151, 13.795], [9.866, 8.977, 18.318], [0.232, 3.868, 14.186], [10.119, 9.082, 16.074], [9.305, 5.101, 15.827], [0.783, 2.357, 15.781], [2.82, 2.566, 12.503], [10.28, 2.545, 11.896], [8.509, 2.528, 13.968], [9.994, 3.317, 16.766], [3.257, 6.991, 17.617], [9.566, 1.765, 18.622], [9.071, 7.138, 16.491], [8.465, 9.211, 14.514], [7.581, 4.233, 16.758], [4.549, 0.659, 12.986], [2.577, 8.743, 14.575], [9.318, 8.59, 12.836]]}, "structure_after_r2SCAN": {"cell_angstrom": [10.5, 10.5, 29.0], "elements": "O O O O Si O O Si O O O Si O O Si O O Si O O O O O O O O O O Si O Si O Si O O Si O Si O O O O Si O Si O O Si O O Si Si Si O O Si O O O O O Si Si O Si Si O Si Si Si O O O O O O O O O O O Hf Hf O Hf Hf O O O O O O O O O O O O O Hf O Hf O Hf O O O Hf O O O O Hf O O O O O Hf O Hf O Hf Hf Hf Hf Hf Hf Hf Hf O O O Hf Hf O O Hf O O O Hf O Hf O Sm O Sm O O Sm Sm Zr O O O O Sm O O O O O Sm Zr", "tags": "101111010100111100110011010010011000100010010101010101110000000101001001112111112221212111222121222222121211122211112212112111112122122222221112111111111111111111111", "positions_angstrom": [[1.858, 0.114, 11.783], [8.316, 8.392, 5.269], [4.297, 4.836, 12.192], [3.386, 0.217, 15.266], [3.094, 1.216, 11.676], [8.828, 4.682, 12.401], [6.318, 6.711, 5.091], [4.422, 1.033, 14.259], [1.421, 1.264, 5.344], [6.425, 0.788, 10.047], [6.534, 1.057, 5.769], [5.37, 5.598, 5.782], [4.686, 9.358, 10.084], [4.343, 5.127, 9.449], [7.837, 0.124, 10.471], [10.167, 0.688, 14.744], [9.181, 1.003, 5.411], [1.27, 0.757, 8.641], [8.043, 10.431, 12.063], [9.043, 1.024, 9.897], [0.269, 9.429, 5.545], [5.67, 9.144, 5.577], [7.929, 7.01, 12.222], [3.318, 7.459, 8.905], [2.613, 5.385, 7.385], [6.636, 5.073, 10.886], [7.86, 4.992, 7.947], [8.038, 2.604, 7.127], [5.027, 5.427, 10.927], [3.978, 0.631, 5.545], [2.709, 4.539, 6.001], [9.022, 5.998, 10.05], [3.886, 8.016, 10.321], [3.137, 3.019, 6.298], [5.168, 0.045, 7.843], [8.206, 8.943, 8.169], [1.488, 9.814, 9.318], [0.126, 0.5, 5.928], [1.202, 4.577, 5.409], [2.591, 0.856, 7.714], [0.998, 1.936, 9.689], [9.595, 8.329, 7.591], [6.825, 8.054, 5.852], [4.924, 7.059, 11.056], [2.78, 1.459, 6.214], [3.836, 1.227, 10.188], [8.992, 4.563, 5.607], [8.056, 5.68, 11.348], [10.44, 6.802, 5.617], [4.316, 2.654, 14.326], [10.389, 5.257, 6.09], [1.408, 9.365, 10.859], [3.793, 6.082, 8.226], [-0.049, 8.847, 11.12], [9.442, 3.568, 9.569], [10.008, 2.248, 10.237], [3.939, 5.173, 5.113], [8.042, 10.459, 7.604], [7.034, 8.044, 7.481], [0.086, 0.824, 7.54], [4.993, 6.322, 7.183], [9.786, 8.22, 5.975], [7.77, 4.099, 6.597], [7.999, 9.128, 9.766], [9.235, 4.966, 8.816], [4.99, 0.297, 9.462], [6.305, 4.276, 5.939], [5.329, 0.082, 6.22], [9.479, 3.307, 12.971], [7.97, 1.132, 6.492], [10.423, 5.112, 7.724], [2.557, 8.239, 11.271], [6.789, 8.633, 18.248], [9.21, 3.595, 19.913], [5.117, 6.96, 23.503], [9.242, 6.976, 19.885], [1.424, 5.057, 17.738], [6.593, 6.016, 18.61], [1.3, 1.607, 17.471], [1.344, 10.242, 19.079], [7.879, 1.708, 21.741], [1.159, 8.705, 23.129], [3.746, -0.044, 22.03], [9.179, 5.232, 17.93], [8.993, 3.458, 22.03], [5.119, 5.097, 19.42], [5.157, 5.203, 21.547], [1.646, 9.009, 16.377], [2.813, 6.678, 14.984], [4.208, 6.966, 19.807], [7.558, 6.954, 23.556], [2.307, -0.044, 23.554], [2.63, 5.207, 21.742], [2.291, 3.333, 15.839], [-0.134, 6.958, 23.501], [1.186, 3.3, 19.507], [5.117, 3.456, 23.505], [-0.091, 8.704, 21.544], [2.307, 3.456, 23.557], [1.158, 5.206, 23.129], [7.558, -0.045, 23.554], [6.411, 8.705, 23.131], [5.965, 0.865, 14.762], [1.159, 1.704, 23.13], [3.953, 1.704, 17.742], [-0.093, 5.207, 21.543], [6.433, 0.065, 19.737], [0.162, 8.66, 19.532], [1.246, 7.083, 19.139], [2.63, 1.707, 21.741], [7.881, 8.705, 21.74], [7.878, 5.207, 21.739], [8.136, 7.07, 18.082], [3.94, 8.86, 17.77], [3.857, 3.382, 19.855], [6.416, 3.483, 19.448], [7.558, 3.458, 23.557], [5.157, 1.698, 21.548], [7.88, -0.028, 18.3], [-0.093, 1.697, 21.545], [2.518, 3.391, 17.948], [3.941, -0.0, 19.858], [6.41, 1.704, 23.132], [5.133, 8.856, 19.411], [2.737, -0.08, 17.426], [0.136, 5.194, 19.341], [0.211, 1.509, 19.43], [8.092, 3.366, 18.186], [3.744, 3.457, 22.034], [5.262, 1.703, 19.419], [2.307, 6.956, 23.555], [5.158, 8.704, 21.547], [6.646, 1.702, 17.781], [8.996, -0.043, 22.028], [6.41, 5.206, 23.132], [2.63, 8.706, 21.74], [-0.133, 3.458, 23.499], [3.745, 6.958, 22.031], [5.117, -0.043, 23.503], [-0.134, -0.044, 23.501], [9.306, -0.111, 19.978], [7.952, 0.628, 14.413], [4.15, 4.73, 17.596], [8.995, 6.957, 22.028], [0.208, 8.195, 13.778], [5.345, 2.962, 16.289], [8.139, 0.076, 16.303], [2.779, 4.212, 13.651], [9.385, 8.841, 18.001], [0.178, 3.778, 13.999], [9.827, 9.008, 15.777], [8.838, 5.0, 15.397], [0.509, 2.281, 15.614], [2.515, 2.579, 12.21], [10.088, 2.394, 11.826], [8.329, 2.614, 13.857], [9.618, 3.237, 16.487], [2.782, 6.815, 17.251], [9.152, 1.621, 18.277], [8.606, 7.06, 16.128], [8.206, 9.176, 14.186], [7.132, 4.165, 16.462], [4.159, 0.5, 12.746], [2.364, 8.618, 14.155], [9.088, 8.561, 12.536]]}, "notes_on_the_results": {"known_limit": "Where our DFT code holds a lanthanide's 4f shell in the core, it uses pslibrary's PAW files with an added f projector. That projector was set by agreement with VASP, so a repeat in VASP isn't wholly independent. "}, "run_times": ["melt and quench of 2 cells with the learned potential PET-MAD, 64 runs (165 atoms): 2,221 to 6,675 s each on 4 vCPUs (AMD EPYC, Intel Xeon).", "r²SCAN relaxation in our DFT code, 128 runs (165 atoms): 161 to 1,222 s each on 16 vCPUs (AMD EPYC, Intel Xeon).", "HSE06 single point in our DFT code, 4 runs (165 atoms): 526 to 1,057 s each on 16 vCPUs (AMD EPYC, Intel Xeon)."]}